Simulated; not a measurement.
{"material": "amorphous SiO₂/largely crystalline HfO₂ with an oxide layer of 75% Hg and 25% Ta", "family": "dipole layers between amorphous silica and largely crystalline hafnia", "design": {"dopant": "Hg", "codopant": "Ta", "share": 25}, "added_cations_1e14_per_cm2": {"Hg": 5.44, "Ta": 1.81}, "method": "Learned potentials made this structure. NEP89 quenched the two films, and PET-MAD relaxed them, and then, with every mass set to 25 u, melted the middle of the stack at 5000 K, held it at 3200 K for 4.5 ps, cooled it to 1400 K in 9 ps and then to 100 K, and relaxed it. r²SCAN at 500 eV (PAW, Γ point, dipole correction) then relaxed it for up to 12 steps, towards 0.12 eV/Å. Atoms tagged 0 stayed where the potentials put them, and those tagged 2 moved as one body. The undoped stacks' and crystalline oxides' values were calculated beforehand in the DFT code, with the same PAW files. A threshold shift is the vacuum step of a blank, which is the same stack with a layer of HfO₂, less this stack's.", "check_against_measurements": "This method missed its check: for six elements, differences between mean shifts were 0.32 V off, where 0.25 was allowed and predicting no change gives 0.44. That supports a large change's direction, and not its size. The other quantities are unchecked. No measured shift was compared for Hg.", "limits": "There is no silicon channel, gate metal or fixed charge, and the layer was put at the interface by hand. The potentials have no explicit long-range electrostatics. PET-MAD's energies favour large dipoles more than r²SCAN's do, so it probably exaggerates differences between layers. The slab's free faces can set its gap. The melt's height is fixed by an assumed volume for each oxide, which the added thickness mostly repeats.", "note": "This is one small glass. Its step scatters from glass to glass by 0.6 to 1.2 V, depending on the layer, so only the mean of many is a prediction. A state's shares are as the DFT code divides it among the atoms, and another division would give other shares.", "zero_of_the_shifts": "The blank only adds HfO₂ to HfO₂, which should shift nothing, yet its vacuum step lies 0.26 ± 0.05 V from that of the stack with no layer, for an unknown cause. So the zero of these shifts is unsure by about that much, and those from the blank were mostly more negative than the measured ones.", "r2SCAN": {"vacuum_step_hafnia_less_silica_eV": -0.937, "slab_gap_eV": 0.87, "highest_filled_state_shares": {"O": 0.94, "Si": 0.0, "Hf": 0.05, "Hg": 0.01, "Ta": 0.0}, "lowest_empty_state_shares": {"O": 0.53, "Si": 0.01, "Hf": 0.02, "Hg": 0.43, "Ta": 0.01}, "threshold_shift_V": -0.652, "largest_force_left_eV_per_angstrom": 1.071, "dopants": {"Hg": {"effective_coordination_number": 2.46, "oxygen_bond_angstrom": 2.104, "share_of_its_oxygens_on_Si": 0.5, "share_of_its_oxygens_on_Hf": 0.3}, "Ta": {"effective_coordination_number": 5.43, "oxygen_bond_angstrom": 1.972, "share_of_its_oxygens_on_Si": 0.2, "share_of_its_oxygens_on_Hf": 0.6}}, "Si_O_Si_bridges": 44, "oxygens_on_one_Si": 8, "O_O_bonds": 0}, "structure_from_the_learned_potentials": {"cell_angstrom": [10.5, 10.5, 29.0], "elements": "O Si O O Si O O O O O O O Si Si O O Si Si O O Si O O O O O O Si Si O Si Si O Si Si Si O Si O O O Si Si O O O O O Si Si O O Si Si O O O O O O Si O O O O Si O O O O Si O O O O Hf O O Hf O O O O O O O Hf O O O O O O Hf O O O O Hf O O O Hf Hf O O Hf Hf O O O O O O O O Hf O Hf O Hf Hf O Hf O Hf O Hf O Hf Hf O Hf O O Hf O Hf Hf O O Hf O Hf O O Hg O Hg O Hg Ta Hg Hg O O Hg Ta O O O O O", "tags": "1110101000100111000001001001111110110001010111110001001000010100101100101222221122111122212121221122121111222111111212221222212121112121222112111111111111111111111", "positions_angstrom": [[2.241, 5.218, 9.931], [1.558, 7.805, 11.66], [10.398, 1.621, 10.631], [10.174, 3.996, 5.133], [6.923, 2.83, 12.806], [6.128, 1.006, 5.611], [5.815, 1.338, 10.177], [4.032, 7.667, 8.234], [0.287, 7.834, 7.449], [8.171, 8.088, 7.798], [5.728, 1.726, 12.968], [9.475, 1.37, 5.524], [5.433, 10.312, 6.505], [3.1, 3.972, 9.371], [9.662, 8.514, 9.808], [8.688, 10.318, 11.444], [9.619, 8.668, 8.198], [2.504, 10.096, 6.766], [2.319, 4.42, 5.511], [2.261, 8.677, 5.964], [0.765, 8.012, 5.904], [6.834, 7.209, 9.825], [1.303, 0.606, 6.394], [10.314, 9.224, 5.293], [8.69, 7.919, 12.406], [5.412, 8.695, 6.187], [7.575, 3.194, 5.435], [0.882, 4.989, 10.79], [7.409, 7.889, 13.424], [4.482, 3.832, 10.193], [5.637, 7.604, 10.892], [8.82, 1.311, 10.835], [10.23, 4.45, 9.765], [4.936, 7.294, 6.93], [4.944, 4.655, 11.535], [1.329, 2.255, 11.022], [6.409, 2.52, 7.737], [6.594, 1.3, 8.798], [6.242, 6.45, 7.377], [2.169, 2.642, 9.624], [8.523, 5.543, 8.357], [9.469, 8.916, 11.394], [10.264, 0.127, 6.178], [8.136, 1.358, 9.356], [1.061, 3.701, 11.778], [2.694, 7.817, 12.76], [4.846, 6.214, 11.113], [4.611, 8.801, 10.336], [9.132, 2.937, 5.841], [0.816, 5.0, 5.765], [6.099, 10.469, 7.988], [2.113, 8.057, 10.146], [6.217, 2.586, 6.112], [9.75, 4.507, 8.23], [0.678, 6.378, 11.578], [9.269, 3.171, 7.445], [0.504, 5.069, 7.363], [4.152, 6.164, 6.053], [0.719, 6.55, 5.201], [2.236, 1.256, 11.903], [3.755, 4.588, 6.284], [3.918, 4.328, 12.72], [2.544, 9.824, 8.359], [3.454, 4.271, 7.848], [0.475, 8.977, 11.964], [7.463, 6.754, 8.37], [6.425, 4.158, 11.976], [8.2, 2.291, 11.966], [3.888, 0.28, 6.364], [4.923, 3.544, 5.785], [3.316, 8.645, 9.291], [9.679, 10.195, 7.64], [1.344, 0.708, 19.987], [2.762, 2.448, 21.847], [0.036, 2.44, 22.042], [4.166, 7.689, 22.337], [2.794, 0.691, 23.798], [8.046, 0.692, 23.799], [10.395, 4.217, 18.561], [6.518, 4.572, 16.712], [0.03, 5.936, 22.046], [8.04, 4.191, 23.813], [1.339, 4.205, 20.065], [1.482, 7.549, 19.984], [3.98, 7.612, 20.188], [6.596, 0.755, 19.899], [9.413, 4.187, 22.338], [2.79, 4.188, 23.808], [0.355, 0.685, 23.857], [0.254, 0.542, 16.247], [2.753, 5.934, 21.85], [6.742, 7.273, 16.992], [8.003, 5.934, 21.852], [7.951, 6.07, 19.798], [8.012, 2.45, 21.852], [0.036, 9.435, 22.038], [3.805, 9.36, 18.265], [3.933, 4.167, 20.138], [1.504, 2.439, 23.43], [8.042, 7.687, 23.803], [4.167, 5.935, 18.134], [5.601, 7.694, 23.867], [5.103, 7.766, 18.474], [10.43, 0.661, 18.43], [3.873, 0.725, 20.18], [6.405, 2.378, 17.946], [4.166, 4.191, 22.337], [6.754, 2.442, 23.434], [5.282, 9.439, 22.046], [0.957, 9.495, 18.246], [9.133, 0.722, 20.131], [7.998, 1.196, 15.916], [8.713, 9.928, 17.896], [6.628, 4.33, 19.654], [1.3, 5.562, 18.01], [0.351, 7.688, 23.862], [5.111, 4.083, 18.34], [5.606, 0.691, 23.86], [9.418, 7.685, 22.334], [5.599, 4.191, 23.866], [7.828, 9.455, 19.678], [4.172, 0.692, 22.334], [2.79, 7.687, 23.805], [6.75, 5.94, 23.438], [5.287, 2.443, 22.044], [7.697, 2.465, 19.681], [5.279, 5.942, 22.051], [2.325, 9.333, 19.707], [2.76, 9.438, 21.849], [2.524, 5.932, 19.699], [7.132, 9.973, 16.304], [0.978, 2.486, 18.223], [1.502, 9.435, 23.43], [9.049, 4.328, 15.999], [8.012, 9.438, 21.85], [2.469, 2.428, 19.753], [0.348, 4.186, 23.864], [9.423, 0.687, 22.332], [6.752, 9.439, 23.432], [3.041, 3.275, 15.544], [8.928, 2.647, 18.06], [1.498, 5.935, 23.434], [9.052, 7.766, 20.221], [5.061, 0.669, 18.428], [8.875, 5.705, 18.097], [7.367, 9.075, 14.536], [10.427, 9.015, 16.044], [9.158, 4.19, 20.224], [4.397, 2.435, 14.328], [7.438, 6.508, 14.335], [2.926, 5.912, 13.7], [7.701, 3.031, 16.244], [4.086, 1.11, 11.106], [1.906, 5.834, 16.028], [7.261, 3.228, 14.365], [6.591, 7.548, 19.791], [1.723, 1.814, 15.764], [8.027, 6.156, 16.161], [3.856, 2.437, 18.217], [6.32, 9.464, 18.243], [6.173, 8.033, 12.358], [9.559, 7.201, 15.93], [5.394, 0.356, 16.401]]}, "structure_after_r2SCAN": {"cell_angstrom": [10.5, 10.5, 29.0], "elements": "O Si O O Si O O O O O O O Si Si O O Si Si O O Si O O O O O O Si Si O Si Si O Si Si Si O Si O O O Si Si O O O O O Si Si O O Si Si O O O O O O Si O O O O Si O O O O Si O O O O Hf O O Hf O O O O O O O Hf O O O O O O Hf O O O O Hf O O O Hf Hf O O Hf Hf O O O O O O O O Hf O Hf O Hf Hf O Hf O Hf O Hf O Hf Hf O Hf O O Hf O Hf Hf O O Hf O Hf O O Hg O Hg O Hg Ta Hg Hg O O Hg Ta O O O O O", "tags": "1110101000100111000001001001111110110001010111110001001000010100101100101222221122111122212121221122121111222111111212221222212121112121222112111111111111111111111", "positions_angstrom": [[2.232, 5.199, 9.964], [1.51, 7.686, 11.684], [10.535, 1.576, 10.492], [10.174, 3.996, 5.133], [7.126, 3.091, 12.533], [6.128, 1.006, 5.611], [5.85, 1.379, 10.189], [4.032, 7.667, 8.234], [0.287, 7.834, 7.449], [8.171, 8.088, 7.798], [6.024, 1.965, 12.872], [9.475, 1.37, 5.524], [5.433, 10.312, 6.505], [3.144, 4.003, 9.367], [9.766, 8.545, 9.793], [8.828, 10.411, 11.436], [9.619, 8.668, 8.198], [2.504, 10.096, 6.766], [2.319, 4.42, 5.511], [2.261, 8.677, 5.964], [0.765, 8.012, 5.904], [6.839, 7.261, 9.8], [1.303, 0.606, 6.394], [10.314, 9.224, 5.293], [8.666, 7.978, 12.22], [5.412, 8.695, 6.187], [7.575, 3.194, 5.435], [0.854, 4.93, 10.769], [7.381, 8.153, 13.178], [4.578, 3.961, 10.074], [5.624, 7.74, 10.781], [8.939, 1.364, 10.73], [10.219, 4.381, 9.762], [4.936, 7.294, 6.93], [5.11, 4.786, 11.365], [1.412, 2.228, 11.005], [6.409, 2.52, 7.737], [6.594, 1.3, 8.798], [6.242, 6.45, 7.377], [2.297, 2.636, 9.662], [8.523, 5.543, 8.357], [9.54, 8.985, 11.336], [10.264, 0.127, 6.178], [8.156, 1.332, 9.314], [1.088, 3.665, 11.782], [2.49, 7.515, 12.965], [4.837, 6.366, 11.09], [4.6, 8.931, 10.251], [9.132, 2.937, 5.841], [0.816, 5.0, 5.765], [6.099, 10.469, 7.988], [2.211, 8.018, 10.261], [6.217, 2.586, 6.112], [9.75, 4.507, 8.23], [0.593, 6.321, 11.538], [9.269, 3.171, 7.445], [0.504, 5.069, 7.363], [4.152, 6.164, 6.053], [0.719, 6.55, 5.201], [2.303, 1.283, 11.967], [3.755, 4.588, 6.284], [4.233, 4.362, 12.63], [2.544, 9.824, 8.359], [3.454, 4.271, 7.848], [0.52, 8.931, 12.005], [7.463, 6.754, 8.37], [6.65, 4.329, 11.555], [8.432, 2.449, 11.804], [3.888, 0.28, 6.364], [4.923, 3.544, 5.785], [3.304, 8.656, 9.269], [9.679, 10.195, 7.64], [1.332, 1.207, 19.406], [2.75, 2.968, 21.247], [0.025, 2.96, 21.442], [4.155, 8.209, 21.737], [2.783, 1.211, 23.198], [8.034, 1.212, 23.198], [10.432, 4.677, 17.957], [6.682, 5.073, 16.219], [0.018, 6.456, 21.446], [8.028, 4.71, 23.213], [1.353, 4.721, 19.454], [1.474, 8.009, 19.213], [3.943, 8.119, 19.603], [6.58, 1.264, 19.325], [9.401, 4.707, 21.737], [2.778, 4.708, 23.208], [0.344, 1.205, 23.257], [0.255, 1.13, 15.604], [2.742, 6.454, 21.25], [6.851, 7.614, 16.766], [7.992, 6.454, 21.252], [7.95, 6.633, 19.214], [8.001, 2.97, 21.252], [0.025, 9.954, 21.438], [3.847, 9.885, 17.713], [3.956, 4.665, 19.523], [1.492, 2.959, 22.83], [8.031, 8.207, 23.203], [4.277, 6.451, 17.544], [5.59, 8.214, 23.267], [5.13, 8.282, 17.978], [10.464, 1.17, 17.849], [3.856, 1.263, 19.577], [6.474, 2.882, 17.352], [4.154, 4.711, 21.737], [6.743, 2.962, 22.834], [5.271, 9.959, 21.445], [1.023, 10.04, 17.557], [9.13, 1.218, 19.539], [8.054, 1.689, 15.317], [8.733, 10.45, 17.287], [6.669, 4.865, 19.051], [1.55, 5.808, 17.294], [0.34, 8.208, 23.262], [5.133, 4.597, 17.798], [5.594, 1.211, 23.26], [9.406, 8.205, 21.734], [5.587, 4.71, 23.266], [7.849, 9.96, 19.111], [4.16, 1.212, 21.733], [2.779, 8.207, 23.204], [6.738, 6.46, 22.837], [5.276, 2.963, 21.444], [7.721, 2.957, 19.156], [5.268, 6.462, 21.451], [2.304, 9.826, 19.09], [2.749, 9.958, 21.249], [2.573, 6.422, 19.083], [7.167, 10.54, 15.787], [1.041, 2.956, 17.598], [1.491, 9.955, 22.829], [9.269, 4.791, 15.694], [8.001, 9.958, 21.25], [2.479, 2.922, 19.154], [0.337, 4.706, 23.263], [9.411, 1.207, 21.732], [6.741, 9.959, 22.831], [3.026, 3.927, 15.008], [9.006, 3.04, 17.548], [1.487, 6.454, 22.834], [9.06, 8.304, 19.604], [5.054, 1.171, 17.911], [9.096, 6.317, 17.598], [7.433, 9.401, 14.21], [10.328, 9.661, 15.334], [9.159, 4.68, 19.608], [4.603, 2.658, 14.288], [7.29, 6.81, 14.08], [2.812, 5.611, 13.627], [7.841, 3.486, 15.805], [4.168, 1.177, 11.177], [1.037, 6.734, 15.389], [7.487, 3.837, 13.962], [6.575, 8.129, 19.342], [1.658, 2.464, 15.153], [8.037, 6.559, 15.822], [3.912, 2.94, 17.608], [6.337, 9.971, 17.627], [6.13, 8.345, 12.18], [9.538, 7.773, 15.223], [5.363, 0.911, 15.819]]}, "run_times": ["melt and quench of 2 cells with the learned potential PET-MAD, 64 runs (163 atoms): 2,090 to 4,747 s each on 4 vCPUs (AMD EPYC, Intel Xeon).", "r²SCAN relaxation, 121 runs (163 atoms): 178 to 1,068 s each on 16 vCPUs (AMD EPYC, Intel Xeon).", "HSE06 single point, 3 runs (163 atoms): 569 to 988 s each on 16 vCPUs (AMD EPYC, Intel Xeon)."]}